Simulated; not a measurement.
{"material": "Ag₉In₄ with Pd on 14 of 36 Ag sites and Pb on 6 of 16 In sites", "family": "alloyed compounds of solder joints and wire bonds", "design": {"compound": "Ag9In4", "pad_additive": "Pd", "pad_percent": 40, "solder_additive": "Pb", "solder_percent": 40}, "formula": "Ag11Pd7In5Pb3", "started_from": "a measured structure of the plain compound (Brandon et al., Acta Crystallographica B, 1977; Crystallography Open Database 2105384)", "space_group_of_that_start": "P-43m", "method": "r²SCAN, at 0 K, with the cell and atoms relaxed and without spin–orbit coupling", "check_against_measurements": {"summary": "For plain compounds the change of volume passed its check against diffraction, where differences between two missed by 1.6 percentage points (root mean square, 106 crystals), or 2.1 for those of Fe and Co (19). So did an additive's effect on it in alloys without Fe or Co, missing by 0.8 in 10 series. The heat was compared with calorimetry on 52 crystals, and on 11 additions, whose effects it missed by 3.7 kJ for each mole of atoms, against a bar of 2.5, and the energy above rivals is unchecked.", "properties": {"change of volume": {"bar": "missed, with an error in an additive's effect of 1.01 percentage points in alloys with Fe or Co, the only ones that missed, against a bar of 1 and 1.7 for predicting no change", "least_change_taken_as_resolved": "2.2 percentage points"}, "heat of reaction": {"bar": "missed, with an error in a change of 11 kJ for each mole of atoms, against a bar of 8 and 27 for predicting no change", "least_change_taken_as_resolved": "11.1 kJ/mol of atoms"}}}, "warnings": "The compound is in the lowest of the ordered structures that were tried, which isn't always the one that is known, and it may form only when hot or under pressure. Most measured compounds of Cu, Ni, Fe and Co give out more heat than is calculated, so a positive heat needn't mean that one doesn't form. The rivals are the elements and a list of binary compounds, calculated in the same way, with no solid solutions or ternary compounds. Phonons aren't tested.", "volume_change_on_forming_from_the_solid_elements_percent": -7.26, "heat_of_formation_kJ_per_mole_of_atoms": -21.29, "energy_above_its_rivals_kJ_per_mole_of_atoms": 4.87, "rivals_lowest_mixture_by_shares_of_the_atoms": {"Ag": 0.423, "Pd2In3": 0.182, "Pd5In3": 0.222, "PdPb2": 0.173}, "largest_move_of_an_atom_on_relaxing_angstrom": 0.35, "largest_strain_of_the_cells_shape_percent": 0.6, "passes_the_test_of_stability": true, "test_of_stability": "On relaxing, no atom moves by over 0.6 Å and the cell's shape strains by at most 12%. The crystal also lies at most 5 kJ for each mole of atoms above its rivals, or, if the compound without additives already lies above its own rivals, at most 5 kJ more than that.", "volume_cubic_angstrom_per_atom": 18.53, "density_g_per_cm3": 10.779, "structure_before_relaxing": {"cell_angstrom": [[9.8957, 0.0, 0.0], [0.0, 9.8957, 0.0], [0.0, 0.0, 9.8957]], "symbols": ["Ag", "Ag", "Ag", "Ag", "Ag", "Ag", "Ag", "Ag", "Ag", "Ag", "Ag", "Ag", "Ag", "Ag", "Ag", "Ag", "Ag", "Ag", "Pd", "Pd", "Pd", "Pd", "Pd", "Pd", "Ag", "Ag", "Ag", "Ag", "Pd", "Pd", "Pd", "Pd", "Pd", "Pd", "Pd", "Pd", "In", "In", "In", "In", "In", "In", "In", "In", "In", "Pb", "Pb", "In", "Pb", "Pb", "Pb", "Pb"], "fractional_positions": [[0.105, 0.895, 0.105], [0.105, 0.105, 0.895], [0.895, 0.895, 0.895], [0.895, 0.105, 0.105], [0.338, 0.662, 0.338], [0.338, 0.338, 0.662], [0.662, 0.662, 0.662], [0.662, 0.338, 0.338], [0.818, 0.182, 0.818], [0.818, 0.818, 0.182], [0.182, 0.182, 0.182], [0.182, 0.818, 0.818], [0.354, 0.0, 0.0], [0.0, 0.0, 0.646], [0.646, 0.0, 0.0], [-0.0, 0.0, 0.354], [0.0, 0.354, 0.0], [0.0, 0.646, 0.0], [0.145, 0.5, 0.5], [0.5, 0.5, 0.855], [0.855, 0.5, 0.5], [0.5, 0.5, 0.145], [0.5, 0.145, 0.5], [0.5, 0.855, 0.5], [0.18, 0.466, 0.18], [0.18, 0.534, 0.82], [0.82, 0.466, 0.82], [0.82, 0.534, 0.18], [0.534, 0.82, 0.18], [0.466, 0.18, 0.18], [0.534, 0.18, 0.82], [0.466, 0.82, 0.82], [0.18, 0.82, 0.534], [0.82, 0.82, 0.466], [0.82, 0.18, 0.534], [0.18, 0.18, 0.466], [0.622, 0.378, 0.622], [0.622, 0.622, 0.378], [0.378, 0.378, 0.378], [0.378, 0.622, 0.622], [0.308, 0.97, 0.308], [0.308, 0.03, 0.692], [0.692, 0.97, 0.692], [0.692, 0.03, 0.308], [0.03, 0.692, 0.308], [0.97, 0.308, 0.308], [0.03, 0.308, 0.692], [0.97, 0.692, 0.692], [0.308, 0.692, 0.03], [0.692, 0.692, 0.97], [0.692, 0.308, 0.03], [0.308, 0.308, 0.97]]}, "structure_after_relaxing": {"cell_angstrom": [[9.8911, 0.0, -0.0161], [0.0, 9.8214, 0.0], [-0.0161, 0.0, 9.9187]], "symbols": ["Ag", "Ag", "Ag", "Ag", "Ag", "Ag", "Ag", "Ag", "Ag", "Ag", "Ag", "Ag", "Ag", "Ag", "Ag", "Ag", "Ag", "Ag", "Pd", "Pd", "Pd", "Pd", "Pd", "Pd", "Ag", "Ag", "Ag", "Ag", "Pd", "Pd", "Pd", "Pd", "Pd", "Pd", "Pd", "Pd", "In", "In", "In", "In", "In", "In", "In", "In", "In", "Pb", "Pb", "In", "Pb", "Pb", "Pb", "Pb"], "fractional_positions": [[0.10823, 0.89031, 0.11016], [0.1053, 0.09992, 0.89545], [0.89177, 0.89031, 0.88984], [0.8947, 0.09992, 0.10455], [0.33319, 0.66475, 0.33504], [0.33866, 0.33987, 0.6599], [0.66681, 0.66475, 0.66496], [0.66134, 0.33987, 0.3401], [0.82485, 0.16805, 0.82546], [0.82907, 0.82734, 0.17894], [0.17515, 0.16805, 0.17454], [0.17093, 0.82734, 0.82106], [0.35833, 0.00021, -0.00094], [-0.00303, -0.00514, 0.64138], [0.64167, 0.00021, 0.00094], [0.00303, -0.00514, 0.35862], [0.0, 0.35147, 0.0], [0.0, 0.64701, 0.0], [0.15595, 0.50807, 0.50116], [0.50016, 0.50065, 0.83727], [0.84405, 0.50807, 0.49884], [0.49984, 0.50065, 0.16273], [0.5, 0.15271, 0.5], [0.5, 0.84816, 0.5], [0.16222, 0.48773, 0.18807], [0.16675, 0.52384, 0.81072], [0.83778, 0.48773, 0.81193], [0.83325, 0.52384, 0.18928], [0.52579, 0.82796, 0.19657], [0.47453, 0.17279, 0.19698], [0.52547, 0.17279, 0.80302], [0.47421, 0.82796, 0.80343], [0.1947, 0.82703, 0.52479], [0.8053, 0.82703, 0.47521], [0.7981, 0.16669, 0.5267], [0.2019, 0.16669, 0.4733], [0.63715, 0.3636, 0.63492], [0.6324, 0.63888, 0.3677], [0.36285, 0.3636, 0.36508], [0.3676, 0.63888, 0.6323], [0.32557, 0.97136, 0.32252], [0.32479, 0.0262, 0.6773], [0.67443, 0.97136, 0.67748], [0.67521, 0.0262, 0.3227], [0.02391, 0.69445, 0.34216], [0.97163, 0.3032, 0.33824], [0.02837, 0.3032, 0.66176], [0.97609, 0.69445, 0.65784], [0.33316, 0.68703, 0.02342], [0.66684, 0.68703, 0.97658], [0.6685, 0.31553, 0.02536], [0.3315, 0.31553, 0.97464]]}, "additives_sites": "One ordered arrangement, the lowest that the learned potential PET-MAD found on relaxing candidates. It also gave the starting volume.", "run_times": ["search of arrangements with the learned potential PET-MAD (52 atoms): 1,081 s on 16 vCPUs (AMD EPYC).", "r²SCAN relaxation of the cell (52 atoms): 1,164 s on 16 vCPUs (AMD EPYC).", "r²SCAN relaxation of the cell (52 atoms): 1,813 s on 60 vCPUs (AMD EPYC).", "r²SCAN bands in the DFT code (52 atoms): 490 s on 60 vCPUs (Intel Xeon)."]}